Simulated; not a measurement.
{"material": "TiNBr on SnSe₂", "family": "stacked monolayers of unlike semiconductors", "design": {"first": "SnSe2", "second": "TiNBr"}, "what": "The band offsets of one monolayer on another. The barrier for an electron is the second sheet's conduction edge less the first's, and for a hole the first's valence edge less the second's. Where a sheet's two faces are of different elements, the one named last faces the other sheet. A polar sheet's free structure may be given either way up. No sheet's stability was tested. Structures are Cartesian, in Å.", "method": "Each free sheet is relaxed in r²SCAN+rVV10 within its structure type, after a rough relaxation in PBEsol. Its band edges against the vacuum are HSE06's, with r²SCAN's shift by spin–orbit coupling. A slightly strained common cell, relaxed in r²SCAN+rVV10, adds the dipole that joining makes. It stands for a twisted or incommensurate stack, on which the spacing and binding depend. The sheets' mixing of states and screening of each other are left out, as are excitons, and an alloy is one ordered cell. All is in VASP, without spin polarisation.", "check_against_measurements": {"summary": "No barrier for electrons was scored against a measurement in this family. Five between dichalcogenides of Mo, W or Pt were missed by 0.07 eV on average (Baranowski 2017, Li 2021, Catanzaro 2023, Zhao 2024, Zhang 2025). The one that was found for another sheet, from MoS₂ into BN, is converted from two measurements for holes that disagree (Xing 2020, Huberich 2026), and the calculation is 1.3 eV under their mean. The barrier for holes failed its check, mostly through doubtful measurements that it missed by up to 2.8 eV, as from WSe₂ into SnS₂ (Zribi 2019). It was 0.4 to 0.5 eV too small into BN from three dichalcogenides (Ulstrup 2019, Sushko 2020, Magorrian 2022), and 0.4 too large from MoSe₂ into PbI₂ (Xiao 2020). From WS₂ into GaS it is 0.97 eV, against 0.58 for stoichiometric GaS and 0.92 for a sulphur-poor film (Lu 2021). The least change below is a guess from those misses. No binding energy was checked.", "properties": {"barrier for electrons": {"bar": "unchecked", "least_change_taken_as_resolved": "0.6 eV"}}, "failed": {"barrier for holes": "an error in a change of 1.12 eV, against a bar of 0.35 and 1.07 for predicting no change, mostly through three doubtful measurements among nine"}}, "caution": "Some of these results are doubtful; see the notes after them.", "first": {"name": "SnSe2", "formula": "SnSe2", "structure_type": "octahedra, like CdI₂", "edges_against_the_facing_vacuum_eV": {"r2SCAN": {"valence": -6.34, "conduction": -5.214}, "HSE06": {"valence": -6.574, "conduction": -5.08}, "HSE06_with_spin_orbit_shift": {"valence": -6.52, "conduction": -5.068}}, "edges_in_this_cell's_zone": ["Γ", "M"], "gap_eV": 1.452, "least_direct_gap_eV": 1.83, "vacuum_rise_from_far_to_facing_side_eV": -0.0, "before_relaxing": {"symbols": ["Se", "Sn", "Se"], "cell": [[3.7037, 0.0, 0.0], [-1.85185, 3.207498, 0.0], [0.0, 0.0, 16.922763]], "positions": [[-0.0, 2.138332, 7.0], [0.0, 0.0, 8.461381], [1.85185, 1.069166, 9.922763]]}, "relaxed": {"symbols": ["Se", "Sn", "Se"], "cell": [[3.819432, 0.0, 0.0], [-1.909716, 3.307725, 0.0], [0.0, 0.0, 17.158352]], "positions": [[-0.0, 2.20515, 7.0], [-0.0, 0.0, 8.579176], [1.909716, 1.102575, 10.158352]]}}, "second": {"name": "TiNBr", "formula": "TiNBr", "structure_type": "rectangular, like FeOCl", "edges_against_the_facing_vacuum_eV": {"r2SCAN": {"valence": -6.545, "conduction": -5.611}, "HSE06": {"valence": -6.939, "conduction": -5.342}, "HSE06_with_spin_orbit_shift": {"valence": -6.931, "conduction": -5.334}}, "edges_in_this_cell's_zone": ["Γ", "Γ"], "gap_eV": 1.597, "least_direct_gap_eV": 1.597, "vacuum_rise_from_far_to_facing_side_eV": -0.0, "before_relaxing": {"symbols": ["Ti", "Ti", "N", "Br", "N", "Br"], "cell": [[3.349, 0.0, 0.0], [0.0, 3.927, 0.0], [0.0, 0.0, 19.49912]], "positions": [[0.0, 0.0, 10.41612], [1.6745, 1.9635, 9.083], [0.0, 1.9635, 10.16616], [1.6745, 0.0, 12.49912], [1.6745, 0.0, 9.33296], [0.0, 1.9635, 7.0]]}, "relaxed": {"symbols": ["Ti", "Ti", "N", "Br", "N", "Br"], "cell": [[3.354744, 0.0, 0.0], [0.0, 3.920715, 0.0], [0.0, 0.0, 19.479949]], "positions": [[0.0, 0.0, 10.496397], [1.677372, 1.960358, 8.983553], [0.0, 1.960358, 10.085304], [1.677372, 0.0, 12.479949], [1.677372, 0.0, 9.394645], [0.0, 1.960358, 7.0]]}}, "alignment": "type II, with electrons in TiNBr and holes in SnSe₂, 1.17 eV apart", "barriers_from_first_into_second_eV": {"electron": -0.283, "hole": 0.428}, "stack": {"principal_strains": [[-0.0069, -0.0127], [0.0132, 0.007]], "spacing_A": 3.473, "rigid_binding_meV_per_A2": 11.24, "rise_of_second_sheet_by_the_dipole_eV": -0.017, "before_relaxing": {"symbols": ["Se", "Sn", "Se", "Se", "Sn", "Se", "Se", "Sn", "Se", "Se", "Sn", "Se", "Se", "Sn", "Se", "Se", "Sn", "Se", "Se", "Sn", "Se", "Se", "Sn", "Se", "Se", "Sn", "Se", "Se", "Sn", "Se", "Se", "Sn", "Se", "Se", "Sn", "Se", "Se", "Sn", "Se", "Ti", "Ti", "N", "Br", "N", "Br", "Ti", "Ti", "N", "Br", "N", "Br", "Ti", "Ti", "N", "Br", "N", "Br", "Ti", "Ti", "N", "Br", "N", "Br", "Ti", "Ti", "N", "Br", "N", "Br", "Ti", "Ti", "N", "Br", "N", "Br", "Ti", "Ti", "N", "Br", "N", "Br", "Ti", "Ti", "N", "Br", "N", "Br", "Ti", "Ti", "N", "Br", "N", "Br", "Ti", "Ti", "N", "Br", "N", "Br", "Ti", "Ti", "N", "Br", "N", "Br", "Ti", "Ti", "N", "Br", "N", "Br"], "cell": [[13.596207, 0.0, 0.0], [-6.798104, 11.844443, 0.0], [0.0, 0.0, 25.950301]], "positions": [[3.660517, 8.807406, 7.0], [3.137586, 10.933332, 8.579176], [1.568793, 9.414813, 10.158352], [6.275173, 6.074073, 7.0], [5.752242, 8.199999, 8.579176], [4.183448, 6.68148, 10.158352], [8.889828, 3.34074, 7.0], [8.366897, 5.466666, 8.579176], [6.798104, 3.948148, 10.158352], [11.504483, 0.607407, 7.0], [10.981552, 2.733333, 8.579176], [9.412759, 1.214815, 10.158352], [0.0, 7.896295, 7.0], [-0.522931, 10.022221, 8.579176], [-2.091724, 8.503702, 10.158352], [2.614655, 5.162962, 7.0], [2.091724, 7.288888, 8.579176], [0.522931, 5.770369, 10.158352], [5.229311, 2.429629, 7.0], [4.706379, 4.555555, 8.579176], [3.137586, 3.037037, 10.158352], [1.045862, 11.540739, 7.0], [7.321035, 1.822222, 8.579176], [5.752242, 0.303704, 10.158352], [-3.660517, 6.985184, 7.0], [-4.183448, 9.11111, 8.579176], [7.843966, 7.592591, 10.158352], [-1.045862, 4.251851, 7.0], [-1.568793, 6.377777, 8.579176], [10.458621, 4.859258, 10.158352], [1.568793, 1.518518, 7.0], [1.045862, 3.644444, 8.579176], [-0.522931, 2.125926, 10.158352], [-2.614655, 10.629628, 7.0], [3.660517, 0.911111, 8.579176], [-4.706379, 11.237035, 10.158352], [7.321035, 9.718517, 7.0], [0.0, 0.0, 8.579176], [5.229311, 10.325924, 10.158352], [10.507156, 4.118148, 15.453904], [8.80763, 2.144073, 16.966748], [10.507156, 2.144073, 15.864997], [8.80763, 4.118148, 13.470352], [8.80763, 4.118148, 16.555656], [10.507156, 2.144073, 18.950301], [10.507155, 0.17, 15.453904], [2.009526, 10.040368, 16.966748], [3.709052, 10.040368, 15.864997], [8.80763, 0.17, 13.470352], [8.80763, 0.17, 16.555656], [3.709052, 10.040368, 18.950301], [7.108104, 8.066295, 15.453904], [5.408578, 6.092221, 16.966748], [7.108104, 6.092221, 15.864997], [5.408578, 8.066295, 13.470352], [5.408578, 8.066295, 16.555656], [7.108104, 6.092221, 18.950301], [7.108104, 4.118148, 15.453904], [5.408578, 2.144073, 16.966748], [7.108104, 2.144073, 15.864997], [5.408578, 4.118148, 13.470352], [5.408578, 4.118148, 16.555656], [7.108104, 2.144073, 18.950301], [7.108104, 0.17, 15.453904], [-1.389526, 10.040368, 16.966748], [0.31, 10.040368, 15.864997], [5.408578, 0.17, 13.470352], [5.408578, 0.17, 16.555656], [0.31, 10.040368, 18.950301], [3.709052, 8.066295, 15.453904], [2.009526, 6.092221, 16.966748], [3.709052, 6.092221, 15.864997], [2.009526, 8.066295, 13.470352], [2.009526, 8.066295, 16.555656], [3.709052, 6.092221, 18.950301], [3.709052, 4.118148, 15.453904], [2.009526, 2.144073, 16.966748], [3.709052, 2.144073, 15.864997], [2.009526, 4.118148, 13.470352], [2.009526, 4.118148, 16.555656], [3.709052, 2.144073, 18.950301], [3.709052, 0.17, 15.453904], [-4.788578, 10.040368, 16.966748], [-3.089052, 10.040368, 15.864997], [2.009526, 0.17, 13.470352], [2.009526, 0.17, 16.555656], [-3.089052, 10.040368, 18.950301], [0.31, 8.066295, 15.453904], [-1.389526, 6.092221, 16.966748], [0.31, 6.092221, 15.864997], [-1.389526, 8.066295, 13.470352], [-1.389526, 8.066295, 16.555656], [0.31, 6.092221, 18.950301], [0.31, 4.118148, 15.453904], [12.206681, 2.144073, 16.966748], [0.31, 2.144073, 15.864997], [-1.389526, 4.118148, 13.470352], [-1.389526, 4.118148, 16.555656], [0.31, 2.144073, 18.950301], [0.31, 0.17, 15.453904], [5.408578, 10.040368, 16.966748], [7.108104, 10.040368, 15.864997], [12.206681, 0.17, 13.470352], [12.206681, 0.17, 16.555656], [7.108104, 10.040368, 18.950301], [-3.089052, 8.066295, 15.453904], [8.80763, 6.092221, 16.966748], [-3.089052, 6.092221, 15.864997], [8.80763, 8.066295, 13.470352], [8.80763, 8.066295, 16.555656], [-3.089052, 6.092221, 18.950301]]}, "relaxed": {"symbols": ["Se", "Sn", "Se", "Se", "Sn", "Se", "Se", "Sn", "Se", "Se", "Sn", "Se", "Se", "Sn", "Se", "Se", "Sn", "Se", "Se", "Sn", "Se", "Se", "Sn", "Se", "Se", "Sn", "Se", "Se", "Sn", "Se", "Se", "Sn", "Se", "Se", "Sn", "Se", "Se", "Sn", "Se", "Ti", "Ti", "N", "Br", "N", "Br", "Ti", "Ti", "N", "Br", "N", "Br", "Ti", "Ti", "N", "Br", "N", "Br", "Ti", "Ti", "N", "Br", "N", "Br", "Ti", "Ti", "N", "Br", "N", "Br", "Ti", "Ti", "N", "Br", "N", "Br", "Ti", "Ti", "N", "Br", "N", "Br", "Ti", "Ti", "N", "Br", "N", "Br", "Ti", "Ti", "N", "Br", "N", "Br", "Ti", "Ti", "N", "Br", "N", "Br", "Ti", "Ti", "N", "Br", "N", "Br", "Ti", "Ti", "N", "Br", "N", "Br"], "cell": [[13.596207, 0.0, 0.0], [-6.798104, 11.844443, 0.0], [0.0, 0.0, 26.109184]], "positions": [[3.658694, 8.807054, 7.006133], [3.136884, 10.9338, 8.59609], [1.564782, 9.41964, 10.189642], [6.273387, 6.074108, 7.004091], [5.751204, 8.199589, 8.597271], [4.180012, 6.676682, 10.19519], [8.889925, 3.341788, 7.002526], [8.366893, 5.466006, 8.595202], [6.802624, 3.946235, 10.186348], [11.505006, 0.607933, 7.004564], [10.981816, 2.733682, 8.597159], [9.418852, 1.221803, 10.18614], [-9.8e-05, 7.895132, 7.005388], [-0.522239, 10.022553, 8.591112], [-2.098249, 8.508433, 10.179709], [2.61196, 5.162784, 7.006878], [2.091309, 7.287998, 8.599729], [0.520831, 5.771527, 10.197867], [5.22814, 2.433292, 7.001699], [4.707159, 4.555409, 8.597066], [3.143232, 3.030274, 10.191184], [1.047334, 11.541149, 7.001572], [7.32183, 1.824011, 8.591161], [5.759284, 0.305765, 10.173143], [-3.660733, 6.9845, 7.003304], [-4.184348, 9.110847, 8.590714], [7.836495, 7.587672, 10.183212], [-1.045717, 4.25168, 7.006196], [-1.568705, 6.376464, 8.597298], [10.458949, 4.863129, 10.191652], [1.567507, 1.519085, 7.004366], [1.045842, 3.643682, 8.599937], [-0.517971, 2.125107, 10.195421], [-2.613978, 10.631463, 7.0], [3.660723, 0.911977, 8.591157], [-4.704544, 11.227444, 10.178386], [7.318237, 9.718976, 7.002852], [-0.001528, -3.5e-05, 8.596079], [5.22791, 10.322617, 10.191668], [10.509326, 4.118387, 15.638462], [8.809539, 2.144419, 17.128472], [10.506465, 2.144468, 16.047987], [8.805387, 4.116383, 13.653547], [8.806972, 4.118136, 16.71883], [10.505664, 2.144125, 19.108918], [10.509398, 0.169802, 15.640447], [2.011551, 10.04006, 17.128822], [3.708915, 10.040338, 16.048133], [8.80169, 0.162844, 13.661546], [8.808064, 0.170085, 16.721152], [3.707672, 10.040334, 19.108955], [7.108597, 8.066572, 15.640374], [5.409869, 6.092414, 17.128372], [7.10789, 6.092304, 16.047484], [5.412585, 8.067894, 13.653745], [5.408834, 8.066158, 16.719428], [7.10663, 6.092169, 19.108869], [7.110172, 4.117996, 15.63926], [5.410127, 2.144752, 17.129251], [7.107693, 2.144493, 16.048029], [5.401205, 4.11916, 13.657525], [5.408299, 4.118255, 16.719947], [7.106735, 2.144157, 19.108988], [7.110214, 0.169599, 15.645018], [-1.387844, 10.040161, 17.129659], [0.309775, 10.040135, 16.049298], [5.401836, 0.167185, 13.676179], [5.408312, 0.170089, 16.725042], [0.308703, 10.040319, 19.109136], [3.709583, 8.065746, 15.639561], [2.01101, 6.092243, 17.128733], [3.709058, 6.092283, 16.048456], [2.01292, 8.059784, 13.659041], [2.011243, 8.066206, 16.72077], [3.707657, 6.092171, 19.108932], [3.711125, 4.118124, 15.640356], [2.010393, 2.145041, 17.12916], [3.708652, 2.144811, 16.049323], [2.005207, 4.121377, 13.657508], [2.008573, 4.118118, 16.719886], [3.707511, 2.144149, 19.109112], [3.711221, 0.170562, 15.647371], [-4.787754, 10.040703, 17.129188], [-3.089437, 10.040351, 16.049193], [2.007516, 0.179062, 13.670389], [2.007109, 0.169873, 16.723487], [-3.090602, 10.040298, 19.109184], [0.310649, 8.065923, 15.642956], [-1.388028, 6.092028, 17.128854], [0.309694, 6.092089, 16.049332], [-1.380537, 8.060999, 13.668426], [-1.389068, 8.066069, 16.722616], [0.308587, 6.092158, 19.109026], [0.312102, 4.118484, 15.639412], [12.207955, 2.144632, 17.128483], [0.309287, 2.144763, 16.04904], [-1.388939, 4.118102, 13.653925], [-1.39087, 4.118008, 16.719122], [0.308394, 2.14411, 19.109026], [0.312258, 0.170738, 15.642661], [5.409737, 10.040575, 17.128373], [7.107726, 10.040521, 16.048131], [12.205117, 0.173626, 13.656359], [12.204997, 0.169888, 16.720304], [7.106497, 10.040315, 19.109003], [-3.088454, 8.066777, 15.643711], [8.808953, 6.092246, 17.128474], [-3.089554, 6.092039, 16.048341], [8.817327, 8.070079, 13.662586], [8.806784, 8.065995, 16.721324], [-3.090562, 6.092151, 19.108965]]}}, "notes_on_the_results": {"warnings": ["One barrier is too near zero for this method to settle the type of alignment."]}, "run_times": ["r²SCAN+rVV10 relaxation of a free sheet in VASP, on 8×8 k-points (3 atoms): 211 s on 16 vCPUs (AMD EPYC).", "r²SCAN and HSE06 bands of a free sheet in VASP, on 12×12 k-points (3 atoms): 139 s on 16 vCPUs (Intel Xeon).", "r²SCAN bands of a free sheet with spin–orbit coupling in VASP, on 24×24 k-points (3 atoms): 206 s on 16 vCPUs (AMD EPYC).", "r²SCAN+rVV10 relaxation of a free sheet in VASP, on 10×8 k-points (6 atoms): 735 s on 16 vCPUs (AMD EPYC).", "r²SCAN and HSE06 bands of a free sheet in VASP, on 14×12 k-points (6 atoms): 1,091 s on 16 vCPUs (Intel Xeon).", "r²SCAN bands of a free sheet with spin–orbit coupling in VASP, on 28×24 k-points (6 atoms): 1,035 s on 16 vCPUs (AMD EPYC).", "r²SCAN+rVV10 search for the stack's spacing in VASP, on 2×2 k-points (111 atoms): 2,232 s on 60 vCPUs (Intel Xeon).", "r²SCAN+rVV10 relaxation of the stack in VASP, on 2×2 k-points (111 atoms): 4,368 s on 60 vCPUs (Intel Xeon).", "r²SCAN+rVV10 energy and dipole of the stack in VASP, on 2×2 k-points (111 atoms): 2,024 s on 60 vCPUs (Intel Xeon).", "r²SCAN+rVV10 energy and dipole of the stack's lower sheet in VASP, on 2×2 k-points (39 atoms): 619 s on 60 vCPUs (Intel Xeon).", "r²SCAN+rVV10 energy and dipole of the stack's upper sheet in VASP, on 2×2 k-points (72 atoms): 837 s on 60 vCPUs (Intel Xeon)."]}